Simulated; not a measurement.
{"formula": "UPtIn", "space_group": "P-62m", "property": "orbital make-up of the electronic states", "method": {"name": "r²SCAN, with Löwdin's projections of the states", "program": "our DFT code", "known_error": "In our tests on 61 crystals, our DFT code and VASP agreed within 0.05 eV on a centre and 1 point on a share nine times in ten, but another choice of orbitals often changes a share by 10 to 60% of itself, and typically moves a centre by 0.1 eV, or by 0.3 for an early metal's d and 0.7 for a metal's p."}, "notes": ["Our DFT code projects the states on free atoms' orbitals, made orthogonal by Löwdin's method, and our own script averages over energy, so counts and shares are approximate.", "A shell's centre is the mean energy of the middle 80% of its filled states, over all its element's atoms, and its marks are the means around their 10% and 90% points. Its count includes its share of the bonds, so a formally empty shell has one too.", "Energies are from the Fermi level, and states are counted down to −12 eV, or −17 for U 6d, In 5s and In 5p. A shell may have gaps between its marks, so its centre is a mean and needn't be a level. Weight in a distant band can pull a mark far out, and the centre too.", "In reality the 5f states of U are much changed by spin–orbit coupling and by correlation, which are left out, so their figures are only a rough guide.", "Densities of states are of both spins, and are converged to about 5%, except beside narrow peaks and in dips. Those at the Fermi level are averaged over about 0.1 eV, so beside a steep edge they take in its tail.", "The rest of the states lies in shells that aren't named, such as most elements' outer s, or in no orbital, as between the atoms. Most metals' empty p shells aren't projected on, so their neighbours' counts and shares take in part of that weight.", "The d shell of U is wide enough to take in part of the neighbours' states, so its weight in the filled states and at the Fermi level can be too high.", "These states are calculated without spin–orbit coupling, which would split In 5p and Pt 5d.", "The remaining notes are on the crystal's structure and ground state.", "A partly filled 5f shell has several states in r²SCAN, and a calculation can end in one that is up to 0.1 eV per atom above the lowest, with another gap and another ranking of the magnetic orders. In our tests, r²SCAN's volumes for metals with moments on uranium ran from 4% too small to 7% too large.", "DFT can miss strong correlation in the 5f bands of uranium, so the real states at the Fermi level may be quite different.", "r²SCAN can give a metal moments that are too large, or that the real one lacks, and can choose the wrong order."], "caution": "The crystal's structure or ground state is in some doubt; see the notes after the results.", "structure": {"cell": {"a": 7.486, "c": 4.131}, "sites": [["U", "3f", 0.4148, 0, 0], ["Pt", "1a", 0, 0, 0], ["Pt", "2d", "1/3", "2/3", 0.5], ["In", "3g", 0.7507, 0, 0.5]], "relaxed_in": "r²SCAN", "starting_structure": "a calculated one from the Materials Project"}, "values": {"filled_shells": {"U 6d": {"electrons_per_atom": 2.6, "centre_eV": -2.89, "lower_mark_eV": -6.1, "upper_mark_eV": -0.4}, "U 5f": {"electrons_per_atom": 3.0, "centre_eV": -0.58, "lower_mark_eV": -2.3, "upper_mark_eV": -0.2}, "Pt 5d": {"electrons_per_atom": 8.8, "centre_eV": -3.8, "lower_mark_eV": -4.8, "upper_mark_eV": -2.7}, "In 5s": {"electrons_per_atom": 1.0, "centre_eV": -5.97, "lower_mark_eV": -8.3, "upper_mark_eV": -1.9}, "In 5p": {"electrons_per_atom": 2.0, "centre_eV": -2.84, "lower_mark_eV": -6.1, "upper_mark_eV": -0.4}}, "states_at_the_fermi_level_per_eV_per_atom": 0.71, "mean_states_per_eV_per_atom_in_ranges_from_the_fermi_level": {"−1.5 to 0 eV": 1.08, "−0.3 to 0 eV": 1.09, "0 to 0.3 eV": 0.78, "0 to 1.5 eV": 1.2}, "shares_at_the_fermi_level_percent": {"U 5f": 57, "U 6d": 18, "In 5p": 14, "Pt 5d": 6, "In 5s": 1, "the rest": 5}, "states_at_the_fermi_level_per_eV_per_atom_of_its_element": {"U 6d": 0.38, "U 5f": 1.21, "Pt 5d": 0.12, "In 5s": 0.02, "In 5p": 0.3}}, "ground_state": {"method": "r²SCAN", "program": "our DFT code", "energy_above_hull_meV_per_atom": 0, "magnetic_order": "antiferromagnetic"}, "notes_on_the_results": {"notes": ["Within 1.5 eV of the Fermi level the density of states, per eV and atom and averaged over about 0.1 eV, is highest (2.23) at +1.10 eV. Within 1.5 eV of the Fermi level it is lowest (0.37) at +0.60 eV.", "The remaining notes are on the crystal's structure and ground state.", "The ground state's moments on uranium are the spins alone, without the orbital moments that spin–orbit coupling brings. The real moments on uranium, and their order, may be quite different, and in many such metals they vanish.", "In its magnetic order, a distortion shifts atoms by up to 0.02 Å, which is averaged out in the structure that is given."]}, "run_times": {"this_property": ["Our DFT code, r²SCAN single point with density of states (18 atoms, 6×6×6 k-mesh, 10×10×10 k-mesh for the density of states, spin-polarised): 4.3 min on 16 vCPUs (AMD EPYC)."]}}